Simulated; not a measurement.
{"formula": "InAl7N8", "space_group": "Cm", "property": "Pockels effect", "method": {"name": "r²SCAN perturbation theory for χ⁽²⁾, the Raman tensors, the Born charges and the vibrations at Γ, in a clamped cell at 0 K and at low optical frequency", "program": "The DFT code, with our own scripts for combining those by Veithen, Gonze and Ghosez's formula", "known_error": "In our tests on ten bulk crystals with gaps over 1.5 eV in r²SCAN, a main entry was typically 16% from the measured one and 0.6 to 1.3 times it, but three or four times off against films of AlN and GaN, and other entries were rougher."}, "notes": ["r is in Voigt's notation, with x along a, y along b and z normal to both. Symmetry gives the entries that aren't listed, and all change sign in the inverted crystal.", "Each largest value is over all polarisations of the light and directions of the field. The field's sense, which isn't given, is the one that makes r positive, and its parts' signs follow that.", "A field E changes the refractive index n by −n³rE/2.", "The electrons' and the ions' parts are given for the six largest entries only.", "The remaining notes are on the crystal's structure and ground state.", "The gap in r²SCAN is typically 20 to 30% too narrow, by our tests."], "values": {"largest_r_pm_per_V": 2.01, "largest_n3r_pm_per_V": 19.9, "largest_n3r_over_the_permittivity_along_the_field_pm_per_V": 2.1, "of_the_largest_r": {"light_polarised": "along a", "field": "along a", "electrons_part_pm_per_V": 0.45, "ions_part_pm_per_V": 1.55, "clamped_permittivity_along_the_field": 9.47, "vibrations_that_give_most": [{"frequency_cm-1": 592, "part_pm_per_V": 0.85, "kinetic_energy": "68% on N and 31% on Al"}, {"frequency_cm-1": 618, "part_pm_per_V": 0.21, "kinetic_energy": "73% on N and 26% on Al"}]}, "r_pm_per_V": {"r11": 2.01, "r21": -0.78, "r31": -0.75, "r62": -0.51, "r53": -0.51, "r23": -0.1, "r42": -0.09, "r33": 0.04, "r13": 0.03, "r51": 0.0}, "electrons_parts_pm_per_V": {"r11": 0.45, "r21": -0.01, "r31": 0.01, "r62": -0.01, "r53": 0.01, "r23": 0.01}, "ions_parts_pm_per_V": {"r11": 1.55, "r21": -0.77, "r31": -0.76, "r62": -0.5, "r53": -0.51, "r23": -0.11}, "refractive_indices_for_light_polarised": {"along b": 2.107, "at θ = 3° from z and φ = 180° from x": 2.11, "at θ = 87° from z and φ = 0° from x": 2.148}}, "structure": {"cell": {"a": 10.17, "b": 6.314, "c": 7.463, "beta": 132.77}, "sites": [["In", "2a", 0, 0, 0], ["Al", "2a", 0.0872, 0, 0.6678], ["Al", "2a", 0.5007, 0, 0.0077], ["Al", "2a", 0.5767, 0, 0.6676], ["Al", "4b", 0.2497, 0.2528, 0.5039], ["Al", "4b", 0.3372, 0.2498, 0.1753], ["N", "2a", 0.2086, 0, 0.0022], ["N", "2a", 0.277, 0, 0.6696], ["N", "2a", 0.6919, 0, 0.0059], ["N", "2a", 0.7505, 0, 0.6437], ["N", "4b", 0.0273, 0.2674, 0.1858], ["N", "4b", 0.4389, 0.2528, 0.5055]], "relaxed_in": "r²SCAN", "starting_structure": "an ordered model of a disordered alloy, made by putting other elements into a structure from the Materials Project or the Crystallography Open Database and relaxing it with the learned potential PET-OMat"}, "ground_state": {"method": "r²SCAN", "program": "dft", "energy_above_hull_meV_per_atom": 46, "magnetic_order": "none"}, "notes_on_the_results": {"notes": ["The electrons' response keeps r²SCAN's own gap, which is about 3.8 eV on its k-mesh, though a mesh can miss the band edges. The cell is clamped, as above its acoustic resonances, so the part that a piezoelectric strain adds is left out.", "The product n³r is largest for about the same light and field as r.", "The ratio of n³r to the clamped permittivity along the field is largest for about the same light and field as r."]}, "run_times": {"this_property": ["r²SCAN DFPT Raman tensors and χ⁽²⁾ with their ground state (16 atoms, 3×3×3 k-mesh, 4×4×4 k-mesh for the density and further k-points of its own for the field's response): 1.8 min on 16 vCPUs (AMD EPYC).", "r²SCAN DFPT Γ-point phonons, permittivity and Born charges with their ground state (16 atoms, 63 k-points, 63-point k-mesh for the density and further k-points of its own for the field's response): 34 s on 16 vCPUs (Intel Xeon).", "Together these used 38 vCPU-minutes."]}}